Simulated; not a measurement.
{"formula": "C16H32In2N4", "space_group": "P-1", "property": "spin–orbit splittings at the band edges", "method": {"name": "r²SCAN with spin–orbit coupling", "program": "dft", "known_error": "In our tests on 11 semiconductors with no atom heavier than tellurium, r²SCAN's split-off energies were typically 5% under the measured ones (in Carrier and Wei, arXiv:cond-mat/0403409), while its gaps are usually too narrow, and its spin splittings have had only one test against measurement (Sakano et al., arXiv:1205.3005)."}, "notes": ["The bands, and so the gap, were made self-consistent with spin–orbit coupling, with no atom moved.", "The crystal has an inversion, which with time reversal keeps every level twofold, so no band's spins are split.", "Coordinates of k are in the reciprocal axes of the conventional cell.", "The remaining notes are on the crystal's structure and ground state.", "In a crystal of molecules, the gap in r²SCAN+rVV10 was typically 35 to 45% narrower than by G₀W₀ in our tests."], "structure": {"cell": {"a": 5.505, "b": 8.05, "c": 11.516, "alpha": 85.32, "beta": 85.27, "gamma": 76.55}, "sites": [["N", "2i", 0.0023, 0.2118, 0.2808], ["N", "2i", 0.2035, 0.1084, 0.4319], ["H", "2i", 0.0353, 0.7069, 0.2676], ["H", "2i", 0.0441, 0.2575, 0.9837], ["H", "2i", 0.1505, 0.5332, 0.6621], ["H", "2i", 0.1097, 0.0335, 0.8459], ["H", "2i", 0.1105, 0.3303, 0.5321], ["H", "2i", 0.205, 0.4843, 0.8429], ["H", "2i", 0.2099, 0.3377, 0.0835], ["H", "2i", 0.253, 0.1136, 0.074], ["H", "2i", 0.3066, 0.8876, 0.9391], ["H", "2i", 0.3029, 0.0441, 0.6013], ["H", "2i", 0.3391, 0.867, 0.5131], ["H", "2i", 0.3651, 0.5823, 0.9338], ["H", "2i", 0.3899, 0.9025, 0.7878], ["H", "2i", 0.4447, 0.5863, 0.7818], ["H", "2i", 0.4272, 0.8234, 0.1183], ["H", "2i", 0.4831, 0.3024, 0.638], ["In", "2i", 0.2989, 0.7958, 0.2602], ["C", "2i", -0.0356, 0.3412, 0.3565], ["C", "2i", 0.1002, 0.7643, 0.8378], ["C", "2i", 0.1162, 0.2356, 0.0706], ["C", "2i", 0.0921, 0.2762, 0.4517], ["C", "2i", 0.1515, 0.066, 0.3263], ["C", "2i", 0.2327, 0.9065, 0.8528], ["C", "2i", 0.2893, 0.5932, 0.8482], ["C", "2i", 0.3632, -0.0025, 0.5149]], "relaxed_in": "r²SCAN+rVV10", "starting_structure": "a measured one from the Crystallography Open Database"}, "values": {"r²SCAN_gap_without_the_coupling_eV": 4.27, "r²SCAN_gap_with_the_coupling_eV": 4.27, "valence_top_at": "zone-boundary point k = (0, 0, 0.5)", "conduction_bottom_at": "Γ", "valence_spin_splitting_meV": 0, "valence_spin_splitting_coefficient_α_eV_Å": 0, "conduction_spin_splitting_meV": 0, "conduction_spin_splitting_coefficient_α_eV_Å": 0}, "ground_state": {"method": "r²SCAN+rVV10", "program": "dft", "energy_above_hull_meV_per_atom": 194, "magnetic_order": "none"}, "notes_on_the_results": {"notes": ["Without the coupling, neither edge is a threefold level that lies clear of the other bands, so no split-off energy is given.", "The remaining notes are on the crystal's structure and ground state.", "Its volume ends 6% smaller than in the measured structure from which it began. The calculation leaves out thermal and zero-point expansion."]}, "run_times": {"this_property": ["r²SCAN single point, 2 runs (54 atoms): 5 s (24 k-points) and 10 s (96 k-points) on 16 vCPUs (AMD EPYC).", "r²SCAN single point with band energies, 2 runs (54 atoms, 24 k-points): 6 s (bands at 29 k-points) and 14 s (bands at 109 k-points) on 16 vCPUs (AMD EPYC).", "r²SCAN+SOC single point with band energies (54 atoms, 24 k-points, with a search for the band edges over many further k-points): 27 s on 16 vCPUs (Intel Xeon).", "Together these used 17 vCPU-minutes."]}}